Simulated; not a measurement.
{"material": "amorphous Si₄₄Ca₄₀Al₁₆ oxide", "nominal_atomic_percent": {"Al": 6.35, "Ca": 15.87, "O": 60.32, "Si": 17.46}, "how_its_cells_were_made": "The learned potential PET-MAD-S 1.6 cooled 6 melts of about 99 atoms (starting temperature 3800 to 4400 K) at 84 to 96 K/ps, with its pressure corrected to DFT's, to 45% of their starting temperature, and then to 300 K in a few ps. VASP, in r²SCAN+rVV10 without spin, then relaxed each glass's atoms and volume at 0 K. Springs kept the hot anions from pairing. So fast a quench leaves more disorder than a real glass has, and the composition may really crystallise or unmix.", "cell": "Number 2 of 6. One cell's values scatter about the glass's.", "atoms_in_the_cell": {"Al": 6, "Ca": 16, "O": 59, "Si": 17}, "structure": {"method": "A learned potential's quench, last relaxed in r²SCAN+rVV10 by our DFT code.", "cubic_cell_side_angstrom": 10.871, "positions_angstrom": {"Al": [[9.04, 3.02, 8.08], [5.32, 1.45, 9.01], [2.19, 4.43, 9.09], [9.77, 0.87, 6.01], [10.81, 8.87, 5.67], [6.96, 6.95, 9.04]], "Ca": [[3.53, 0.48, 3.49], [1.68, 6.38, 1.2], [4.1, 3.66, 0.89], [1.25, 8.87, 8.97], [9.88, 7.92, 2.39], [6.62, 6.03, 1.56], [5.02, 9.29, 8.22], [5.03, 5.48, 6.67], [0.98, 0.13, 1.16], [7.55, 2.91, 0.85], [6.59, 2.01, 6.39], [10.74, 3.42, 0.12], [1.42, 5.79, 5.01], [4.18, 8.68, 1.11], [1.91, 0.87, 7.08], [8.41, 10.8, 9.09]], "O": [[2.85, 9.7, 7.42], [9.39, 1.39, 7.65], [4.02, 7.53, 6.62], [6.12, 1.54, 4.03], [7.66, 6.12, 5.93], [9.56, 1.42, 0.3], [8.12, 7.17, 10.33], [7.47, 10.76, 0.5], [8.9, 4.65, 1.42], [5.24, 9.91, 10.36], [10.69, 7.38, 0.31], [5.68, 1.65, 10.75], [8.21, 0.64, 5.21], [0.44, 8.77, 3.97], [6.59, 8.31, 5.17], [1.7, 4.61, 10.76], [10.17, 5.39, 6.32], [6.84, 5.35, 8.34], [8.25, 1.26, 2.55], [1.4, 5.37, 7.83], [7.85, 3.04, 9.36], [6.12, 4.4, 10.7], [10.15, 6.79, 8.62], [7.17, 9.94, 3.34], [10.54, 3.15, 2.62], [2.9, 9.3, 4.79], [3.68, 1.0, 8.87], [3.21, 1.8, 5.53], [1.3, 7.89, 6.35], [1.83, 2.69, 8.84], [5.92, 3.84, 5.17], [2.36, 7.08, 3.34], [5.52, 3.09, 8.3], [1.62, 3.57, 4.19], [6.34, 0.42, 8.05], [10.18, 4.15, 8.73], [1.37, 0.17, 9.69], [2.59, 1.87, 0.44], [9.83, 10.07, 1.73], [3.79, 5.2, 9.08], [2.35, 9.49, 2.22], [6.18, 3.8, 2.4], [8.3, 3.61, 6.6], [8.84, 4.5, 4.16], [1.36, 1.16, 3.12], [7.19, 8.06, 7.69], [10.65, 2.06, 5.13], [9.8, 9.15, 9.45], [10.82, 5.79, 2.95], [2.81, 7.61, 10.13], [9.2, 8.28, 5.87], [7.91, 7.35, 3.03], [5.35, 7.28, 9.61], [5.48, 7.91, 2.67], [0.05, 10.46, 6.32], [4.03, 3.04, 3.47], [5.01, 0.01, 1.89], [3.29, 4.59, 5.69], [4.14, 6.05, 0.78]], "Si": [[10.69, 5.46, 7.9], [5.67, 3.17, 3.76], [9.74, 4.62, 2.79], [9.66, 7.64, 9.98], [7.44, 0.57, 3.79], [6.52, 4.02, 9.2], [2.02, 8.62, 3.54], [8.7, 4.89, 5.71], [8.85, 0.35, 1.29], [5.8, 0.12, 0.52], [2.84, 8.53, 6.3], [3.09, 3.25, 4.86], [3.99, 6.48, 10.08], [6.75, 8.35, 3.53], [7.73, 7.74, 6.17], [0.57, 2.37, 3.76], [2.4, 1.43, 9.78]]}}, "density": {"method": "The volume that VASP's r²SCAN+rVV10 gave after the learned potential's quench.", "known_error": "It was 4% from the measured density (root mean square) in 45 oxide glasses and dense films.", "g_per_cm3": 2.87}, "thermal_conductivity": {"method": "Calculated by the harmonic theory of Allen and Feldman, in r²SCAN+rVV10 without spin, by our plane-wave PAW DFT code. That relaxed the cell's atoms again at its volume, to 0.003 eV/Å, and found its force constants by perturbation theory, at 500 eV and Γ. They were interpolated to 4×4×4 wavevectors, with the long-ranged forces of the Born charges. A mode's diffusivity sums its couplings to the others by the heat flux, and we gave that sum's delta function a Gaussian's standard deviation of 1.3 meV, which is four spacings of the lower half of the modes. The modes have Bose–Einstein statistics, and the structure is frozen at every temperature. Anharmonicity, the long free paths of sound waves, any electrons' heat and a film's interfaces are left out.", "known_error": "It usually reads low, and it failed its check on films. For about 55 bulk oxide glasses at room temperature, it gave a median 0.8 of the measured value, and 0.65 to 1.1 for eight in ten. About a quarter of those were measured as diffusivities, which we multiplied by our own heat capacities. For 19 oxide and nitride films the median was 0.8 too, but that range was 0.5 to 1.6, and it predicted the changes between one laboratory's films no better than assuming none. In–Zn and In–Ga–Zn oxides read 0.45 to 0.75, and no oxide of Hf or Zr could be checked. Other temperatures are nearly unchecked, and the cold values can be much lower still, as Si₃N₄'s was at 100 K.", "at_300_k_w_per_m_k": 0.894, "along_x_y_and_z_at_300_k_w_per_m_k": [0.914, 0.906, 0.863], "by_temperature_w_per_m_k": {"100 K": 0.496, "150 K": 0.667, "200 K": 0.773, "250 K": 0.844, "300 K": 0.894, "400 K": 0.96, "500 K": 1.0, "600 K": 1.03}}, "dielectric_response": {"method": "Perturbation theory in r²SCAN+rVV10 by our DFT code, on a shifted 2×2×2 mesh, with the ions' part from the harmonic modes at Γ. One soft mode can dominate that part in a cell.", "known_error": "These weren't themselves checked against measurements. In 356 oxide cells both constants were a median 2% above those of a method in VASP, whose static constant erred by about 25% against measured oxides. That one was 1.6 to 1.8 times too high for five of nine films with much La or Zr, and only 0.4 to 0.6 of the four highest measured constants, those of Nb₂O₅, SrTa₂O₆, LaLuO₃ and a bismuth borate.", "electronic_dielectric_constant": 2.71, "static_dielectric_constant": 9.31, "mean_born_charges_e": {"Al": 2.6, "Ca": 2.38, "O": -1.79, "Si": 3.05}}, "run_times": ["r²SCAN+rVV10 relaxation, perturbation theory with a field and Allen–Feldman sums in our DFT code (98 atoms): 408 s on 16 vCPUs (AMD EPYC)."]}